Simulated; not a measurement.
{"formula": "TiMnCoSi", "space_group": "F-43m", "property": "effective masses", "method": {"name": "r²SCAN without spin–orbit coupling or phonons, as the bare bands' conductivity masses, averaged over each edge's carriers at 300 K", "program": "The DFT code and BoltzTraP2 26.3.1", "known_error": "We have no test on the edges of a gap that may lie between d levels, whose masses depend strongly on the functional."}, "notes": ["The distance to the next band is the least at one k-point, among the states within 0.1 eV of the edge.", "The remaining notes are on the crystal's structure and ground state.", "r²SCAN puts the magnetic metals Cr, Fe and Co too low in energy beside many of their compounds, so one that has been made can seem unstable, most of all where that element is among its competing phases.", "In an intermetallic compound, boride, carbide or silicide of a transition metal, the gap in r²SCAN can be too wide as well as too narrow."], "caution": "Some of these results are doubtful; see the notes after them.", "values": {"electron_mass_mₑ": 2.2, "electron_density_of_states_mass_mₑ": 4.9, "effective_density_of_conduction_states_at_300_K_per_cm3": 2.8e+20, "conduction_bottom_at": "X", "distance_to_the_next_conduction_band_eV": 0.0, "hole_mass_mₑ": 0.73, "hole_density_of_states_mass_mₑ": 1.4, "effective_density_of_valence_states_at_300_K_per_cm3": 4.1e+19, "valence_top_at": "Γ", "distance_to_the_next_valence_band_eV": 0.0}, "structure": {"cell": {"a": 5.677}, "sites": [["Ti", "4a", 0, 0, 0], ["Mn", "4c", 0.25, 0.25, 0.25], ["Co", "4d", 0.75, 0.75, 0.75], ["Si", "4b", 0.5, 0.5, 0.5]], "relaxed_in": "r²SCAN", "starting_structure": "a calculated one from the Open Quantum Materials Database"}, "ground_state": {"method": "r²SCAN", "program": "dft", "energy_above_hull_meV_per_atom": 65, "magnetic_order": "none"}, "notes_on_the_results": {"notes": ["Three bands meet at the valence top.", "The gap of these bands, 0.61 eV, is well under HSE06's with spin–orbit coupling, 1.52, but HSE06 can overstate the gaps of such compounds, so either may be the nearer."]}, "run_times": {"this_property": ["r²SCAN single point with band energies, 6 runs (4 atoms, 8×8×8 k-mesh): from 5 s (bands at 47 k-points) to 14 s (bands at 320 k-points) on 4 vCPUs (AMD EPYC), summing to 53 s.", "BoltzTraP2, band interpolation and Boltzmann transport (4 atoms, 5 bands, 424 irreducible k-points): 32 s on 4 vCPUs (AMD EPYC).", "Together these used 5.7 vCPU-minutes."]}}